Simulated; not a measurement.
{"formula": "Ag2BeSiS4", "space_group": "I-4", "property": "point defect", "of": {"defect": "Mn on Be's site"}, "method": {"name": "HSE06 supercell at one k-point, with the atoms held where r²SCAN left them after a search in PBEsol, and corrected for its size", "program": "VASP 6.6.1, with our DFT code for the band gap and the permittivities, and pydefect 0.10.1 for the correction", "known_error": "Twelve levels of V to Ni in five semiconductors, none an oxide or halide, lay 0.2 eV too near the valence band on average and up to 0.75."}, "notes": ["Charges from +3 to −3 were calculated, in a supercell of 48 atoms whose images lie 10.1 Å apart. There, at one mean-value k-point, away from Γ, VASP relaxed 42 defect structures with PBEsol, and then, with r²SCAN, the best at each charge that the defect held. A relaxation stops, often at its first step in the second functional, once it is predicted to gain under 4 meV more in the first or 8 meV in the second, and that gain is counted. One that runs out of steps may have up to 50 meV left. The size correction (after Kumagai and Oba) uses a static permittivity of 8.1 to 8.6 by axis.", "Where Mn has a partly filled d or f shell, its levels are less sure, since its structures and spins come from semilocal functionals, and a hybrid too can misplace such a shell.", "Only the nearest neighbours are listed, so longer bonds may be left out.", "The remaining notes are on the crystal's structure and ground state.", "r²SCAN puts Cu's and Ag's filled d levels too high, so such a compound's gap is typically 0.6 to 1.1 eV too narrow, and can close."], "caution": "Some of these results are doubtful; see the notes after them.", "structure": {"cell": {"a": 5.63, "c": 9.646}, "sites": [["Ag", "2a", 0, 0, 0], ["Ag", "2c", 0, 0.5, 0.25], ["Be", "2b", 0, 0, 0.5], ["Si", "2d", 0, 0.5, 0.75], ["S", "8g", 0.1858, 0.25, 0.6232]], "relaxed_in": "r²SCAN", "starting_structure": "a calculated one from the Alexandria database"}, "values": {"host_band_gap_eV": 3.38, "stable_charges": null, "transition_levels": [{"charges": "+1/0", "above_valence_band_eV": null, "below_conduction_band_eV": null}]}, "ground_state": {"method": "r²SCAN", "program": "our DFT code", "energy_above_hull_meV_per_atom": 0, "magnetic_order": "none"}, "notes_on_the_results": {"notes": ["VASP then ran HSE06 on three of the defect's structures and on the perfect cell, with the atoms held. Those are the states that were stable in r²SCAN or might become so, with any other spin that lay lowest in PBEsol but that neither of the two could hold, and the hybrid hasn't tested any other charge. The valence-band top is the perfect cell's highest level, moved by r²SCAN's step from its k-point to the true top, and the gap of 3.4 eV is HSE06's by our DFT code.", "A carrier is widely spread in the hybrid. In so small a cell its exchange with itself and the size correction then make its level too deep, so that isn't settled.", "As the Fermi level rises through the gap, the defect's charge seems to go from +1 to 0. (+1/0) isn't settled, and came out 0.01 eV above the valence-band top and 3.37 eV below the conduction-band bottom. No negative state was found to be stable in the gap (though the crossing (0/−1) lies only 0.38 eV inside the conduction band).", "Counting from the valence-band top, the study from r²SCAN's energies, in the same gap, has no level in the gap.", "At a charge of +1, with four unpaired electrons and 88% of the atoms' spin on one Mn, it has 4 S at 2.34 Å, where Be had 4 S at 2.12 Å. At a charge of 0, with five unpaired electrons and 97% of the atoms' spin on one Mn, it has 4 S at 2.37 Å, where Be had 4 S at 2.12 Å.", "At a charge of +1 a carrier has a wide orbital, which in so small a cell gains up to 0.14 eV too much by exchange with itself, so it may be bound that much less.", "HSE06 often makes so wide a gap too narrow, by a few tenths of an eV or, in the widest, by over 2 eV, so levels may lie further from one edge or both than is given, and one just inside the true gap may be missed."]}, "run_times": {"this_property": ["Our DFT code, r²SCAN single point (8 atoms, 4×4×4 k-mesh): 11 s on 4 vCPUs (AMD EPYC 7R43).", "Our DFT code, HSE06 single point with band energies (8 atoms, 4×4×4 k-mesh, bands at 1 k-point): 13 s on 16 vCPUs (AMD EPYC).", "Our DFT code, r²SCAN single point with band energies (8 atoms, 5×5×5 k-mesh, bands at 4 k-points): 7 s on 4 vCPUs (Intel Xeon 6975P-C).", "Our DFT code, r²SCAN DFPT Γ-point phonons, permittivity and Born charges with their ground state (8 atoms, 5×5×5 k-mesh, further k-points of its own for the field's response): 87 s on 4 vCPUs (Intel Xeon Platinum 8488C).", "pydefect, finite-size charge corrections, 46 runs: 1 to 3 s each on 4 vCPUs (AMD EPYC), summing to 1.7 min.", "Its runs, timed or not, include those on the perfect crystal, and the semilocal search for the defect's structures."]}}